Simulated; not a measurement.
{"formula": "Th5GeSe4", "space_group": "Immm", "property": "Bader charges", "method": {"name": "r²SCAN+rVV10, with Bader's analysis of the density", "program": "our DFT code", "known_error": "In our tests on over 100 crystals, our DFT code's and VASP's mean charges of an element differed by 0.01 e in the median, and by about 0.3 e at most, in perchlorates, where our DFT code's match a calculation with all the electrons."}, "notes": ["Sites are numbered by element in the order of the structure's list, and are given only where an element's atoms differ by 0.05 e or more.", "A Bader charge is not an oxidation state: in a salt it's usually smaller, and in an alloy it also counts how the atoms share the space.", "Our own script averages the atoms' charges, and gives any maximum of the density on a bond between two like atoms of a non-metal or metalloid to those atoms.", "Electrons between the atoms, as in an electride, count as an atom's unless the density has a maximum there.", "The values leave out spin–orbit coupling."], "structure": {"cell": {"a": 4.247, "b": 5.95, "c": 20.898}, "sites": [["Th", "2a", 0, 0, 0], ["Th", "4i", 0, 0, 0.2011], ["Th", "4i", 0, 0, 0.4015], ["Ge", "2d", 0.5, 0, 0.5], ["Se", "4j", 0.5, 0, 0.1005], ["Se", "4j", 0.5, 0, 0.3]], "relaxed_in": "r²SCAN+rVV10", "starting_structure": "a calculated one from the Alexandria database"}, "values": {"mean_charges_e": {"Th": 1.7, "Ge": -1.98, "Se": -1.63}, "charges_of_unlike_sites_e": {"Se1": -1.6, "Se2": -1.66}, "mean_basin_volumes_Å3": {"Th": 24.2, "Ge": 30.0, "Se": 28.2}}, "ground_state": {"method": "r²SCAN+rVV10", "program": "our DFT code", "energy_above_hull_meV_per_atom": 5, "magnetic_order": "none"}, "run_times": {"this_property": ["Our DFT code, r²SCAN+rVV10 single point with Bader charges (10 atoms, 336 k-points): 17 s on 16 vCPUs (Intel Xeon)."]}}